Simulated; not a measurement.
{"material": "amorphous SiO₂/largely crystalline HfO₂ with an oxide layer of 75% Zr and 25% Na", "family": "dipole layers between amorphous silica and largely crystalline hafnia", "design": {"dopant": "Zr", "codopant": "Na", "share": 25}, "added_cations_1e14_per_cm2": {"Na": 1.81, "Zr": 5.44}, "method": "Learned potentials made this structure. NEP89 quenched the two films, and PET-MAD relaxed them, and then, with every mass set to 25 u, melted the middle of the stack at 5000 K, held it at 3200 K for 4.5 ps, cooled it to 1400 K in 9 ps and then to 100 K, and relaxed it. r²SCAN at 500 eV (PAW, Γ point, dipole correction) then relaxed it for up to 12 steps, towards 0.12 eV/Å. Atoms tagged 0 stayed where the potentials put them, and those tagged 2 moved as one body. The undoped stacks' and crystalline oxides' values were calculated beforehand in the DFT code, with the same PAW files. A threshold shift is the vacuum step of a blank, which is the same stack with a layer of HfO₂, less this stack's.", "check_against_measurements": "This method missed its check: for six elements, differences between mean shifts were 0.32 V off, where 0.25 was allowed and predicting no change gives 0.44. That supports a large change's direction, and not its size. The other quantities are unchecked. No measured shift was compared for Na. No measured shift was compared for Zr.", "limits": "There is no silicon channel, gate metal or fixed charge, and the layer was put at the interface by hand. The potentials have no explicit long-range electrostatics. PET-MAD's energies favour large dipoles more than r²SCAN's do, so it probably exaggerates differences between layers. The slab's free faces can set its gap. The melt's height is fixed by an assumed volume for each oxide, which the added thickness mostly repeats.", "note": "This is one small glass. Its step scatters from glass to glass by 0.6 to 1.2 V, depending on the layer, so only the mean of many is a prediction. A state's shares are as the DFT code divides it among the atoms, and another division would give other shares.", "zero_of_the_shifts": "The blank only adds HfO₂ to HfO₂, which should shift nothing, yet its vacuum step lies 0.26 ± 0.05 V from that of the stack with no layer, for an unknown cause. So the zero of these shifts is unsure by about that much, and those from the blank were mostly more negative than the measured ones.", "threshold_shift_of_all_cells_V": {"mean": -0.462, "standard_error": 0.076, "cells": 128, "mean_from_the_stack_with_no_layer": -0.198}, "r2SCAN": {"vacuum_step_hafnia_less_silica_eV": -1.254, "slab_gap_eV": 3.344, "highest_filled_state_shares": {"O": 0.96, "Si": 0.02, "Hf": 0.0, "Na": 0.0, "Zr": 0.02}, "lowest_empty_state_shares": {"O": 0.51, "Si": 0.49, "Hf": 0.0, "Na": 0.0, "Zr": 0.0}, "threshold_shift_V": 0.37, "largest_force_left_eV_per_angstrom": 0.576, "dopants": {"Na": {"effective_coordination_number": 4.85, "oxygen_bond_angstrom": 2.444, "share_of_its_oxygens_on_Si": 0.36, "share_of_its_oxygens_on_Hf": 0.36}, "Zr": {"effective_coordination_number": 4.78, "oxygen_bond_angstrom": 2.06, "share_of_its_oxygens_on_Si": 0.44, "share_of_its_oxygens_on_Hf": 0.44}}, "Si_O_Si_bridges": 43, "oxygens_on_one_Si": 10, "O_O_bonds": 0}, "structure_from_the_learned_potentials": {"cell_angstrom": [10.5, 10.5, 29.0], "elements": "O Si O O O O Si O O O Si O O Si O O Si Si Si O O Si O O O Si Si O Si O O O Si O O Si Si O O Si O Si O Si O O O O Si Si O O Si O O Si O O Si O O O O O O O Si O O O Si O O O Hf O O O O O Hf O O Hf O O Hf O O O Hf O O O Hf O O O Hf O Hf O O O O O O O O O O O Hf O O Hf Hf Hf O O Hf O O Hf Hf Hf Hf Hf Hf Hf O O O Hf Hf Hf O O O O O O Hf O O O O Na O Zr O O O Zr Zr O O O O O Zr O Na Zr Zr", "tags": "010010001011001101110100101100110100100110001000000100100001011101101111112212221112112212212112212111222112122222112122222121222111111121111212111111111111111111111", "positions_angstrom": [[7.891, 5.193, 6.613], [9.17, 1.918, 11.273], [6.822, 0.282, 8.343], [1.609, 0.13, 8.294], [0.895, 5.81, 12.532], [0.536, 1.276, 6.172], [8.693, 3.921, 7.278], [8.406, 7.182, 8.315], [4.931, 8.76, 12.442], [0.491, 7.145, 8.207], [8.911, 4.735, 10.368], [8.11, 1.825, 9.995], [2.058, 3.404, 5.664], [9.74, 7.282, 9.253], [9.77, 6.115, 10.36], [7.148, 9.095, 10.267], [4.563, 2.6, 8.552], [4.65, 7.291, 11.849], [1.728, 6.934, 11.75], [7.377, 5.092, 10.712], [5.439, 8.671, 8.047], [2.554, 0.365, 13.699], [3.94, 5.146, 5.525], [1.858, 6.798, 5.934], [2.021, 6.767, 10.151], [4.308, 0.776, 6.223], [6.506, 4.892, 12.055], [5.985, 2.442, 14.645], [6.03, 9.64, 9.197], [7.02, 7.79, 6.14], [6.182, 0.455, 12.523], [3.528, 0.488, 12.39], [7.302, 1.797, 8.609], [9.677, 8.715, 9.953], [4.41, 7.724, 5.779], [0.564, 7.515, 6.611], [8.573, 9.278, 11.024], [9.622, 7.086, 5.983], [4.414, 2.258, 5.475], [3.871, 3.704, 11.189], [3.133, 1.224, 14.962], [1.221, 1.483, 9.096], [6.127, 2.892, 8.65], [3.434, 6.524, 6.261], [3.779, 2.477, 10.012], [3.928, 3.719, 7.597], [5.436, 10.142, 5.866], [4.317, 1.161, 7.815], [8.194, 6.815, 6.734], [3.628, 3.622, 6.008], [8.135, 2.38, 7.325], [3.223, 6.799, 12.447], [0.884, 2.815, 6.593], [3.536, 6.479, 7.871], [0.371, 1.612, 10.359], [1.424, 10.497, 6.672], [8.848, 4.271, 8.838], [2.868, 0.084, 5.935], [5.616, 8.594, 6.43], [9.591, 3.557, 11.217], [0.703, 9.109, 6.353], [5.764, 6.296, 12.402], [3.779, 4.92, 10.094], [4.902, 10.248, 10.212], [10.112, 3.799, 6.504], [2.838, 3.733, 12.42], [3.452, 6.373, 9.494], [1.507, 2.741, 8.109], [5.386, 3.737, 11.783], [8.697, 8.627, 12.497], [4.899, 10.295, 11.851], [4.556, 7.351, 10.218], [0.969, 8.509, 17.626], [3.074, 8.565, 19.475], [10.206, 0.599, 21.996], [8.458, 9.983, 21.709], [4.787, 0.98, 17.596], [6.706, 9.661, 23.521], [8.457, 7.259, 21.517], [8.453, 2.01, 21.51], [10.263, 4.652, 18.284], [8.621, 1.912, 15.326], [6.626, 10.228, 15.715], [4.955, 8.514, 23.098], [10.251, 6.04, 19.873], [1.472, 0.571, 17.936], [1.454, 8.515, 23.102], [1.454, 4.737, 21.712], [3.218, 3.989, 15.82], [4.955, 9.984, 21.706], [8.454, 3.261, 23.096], [6.728, 3.449, 19.509], [8.456, 4.734, 21.709], [3.236, 3.363, 19.319], [8.576, 7.317, 19.414], [3.206, 1.968, 23.465], [3.21, 7.22, 23.474], [7.268, 4.702, 15.957], [6.705, 5.848, 22.0], [3.285, 0.883, 19.843], [10.143, 9.954, 18.34], [1.013, 0.782, 13.401], [4.953, 4.736, 21.71], [6.702, 7.22, 23.469], [6.704, 1.969, 23.463], [3.153, 6.069, 19.846], [8.542, 2.031, 12.817], [4.951, 7.261, 21.514], [1.473, 5.909, 17.884], [4.953, 2.01, 21.509], [10.202, 1.967, 23.468], [1.454, 9.985, 21.709], [3.205, 0.599, 21.994], [1.452, 7.263, 21.519], [0.066, 4.087, 14.753], [8.458, 2.218, 19.373], [8.456, 8.513, 23.1], [3.155, 4.703, 17.774], [3.204, 9.661, 23.522], [1.452, 2.012, 21.512], [4.954, 3.261, 23.095], [10.207, 9.66, 23.525], [10.202, 7.218, 23.478], [1.434, 7.354, 19.358], [10.204, 5.851, 22.003], [1.497, 2.129, 19.346], [1.453, 3.263, 23.098], [6.707, 0.598, 21.994], [3.204, 5.851, 22.002], [1.708, 8.203, 15.678], [8.261, 8.847, 18.154], [5.122, 3.459, 17.57], [6.67, 0.876, 19.679], [6.846, 4.806, 17.827], [4.806, 7.273, 19.373], [5.022, 2.258, 19.336], [6.704, 4.409, 23.523], [6.703, 6.422, 19.758], [10.261, 3.32, 19.772], [10.233, 0.811, 19.867], [8.62, 0.815, 17.879], [10.204, 4.408, 23.525], [3.334, 10.02, 18.126], [3.203, 4.409, 23.525], [4.874, 5.971, 17.832], [7.533, 4.595, 13.22], [2.459, 9.3, 14.133], [0.55, 1.914, 15.65], [8.622, 6.014, 17.935], [4.488, 2.411, 15.85], [5.402, 8.994, 18.49], [9.29, 0.2, 11.465], [1.273, 3.364, 17.706], [1.762, 4.775, 13.965], [7.245, 0.998, 14.154], [10.238, 8.579, 19.796], [8.627, 3.525, 17.832], [10.44, 8.94, 15.018], [2.048, 6.39, 15.091], [3.402, 8.899, 16.54], [10.492, 9.488, 13.132], [1.095, 8.386, 11.966], [4.915, 8.776, 14.824], [8.531, 3.77, 14.675], [6.804, 10.249, 17.691]]}, "structure_after_r2SCAN": {"cell_angstrom": [10.5, 10.5, 29.0], "elements": "O Si O O O O Si O O O Si O O Si O O Si Si Si O O Si O O O Si Si O Si O O O Si O O Si Si O O Si O Si O Si O O O O Si Si O O Si O O Si O O Si O O O O O O O Si O O O Si O O O Hf O O O O O Hf O O Hf O O Hf O O O Hf O O O Hf O O O Hf O Hf O O O O O O O O O O O Hf O O Hf Hf Hf O O Hf O O Hf Hf Hf Hf Hf Hf Hf O O O Hf Hf Hf O O O O O O Hf O O O O Na O Zr O O O Zr Zr O O O O O Zr O Na Zr Zr", "tags": "010010001011001101110100101100110100100110001000000100100001011101101111112212221112112212212112212111222112122222112122222121222111111121111212111111111111111111111", "positions_angstrom": [[7.891, 5.193, 6.613], [9.251, 1.931, 11.164], [6.822, 0.282, 8.343], [1.609, 0.13, 8.294], [1.105, 5.368, 12.365], [0.536, 1.276, 6.172], [8.693, 3.921, 7.278], [8.406, 7.182, 8.315], [5.008, 8.74, 12.403], [0.491, 7.145, 8.207], [8.955, 4.747, 10.362], [8.241, 1.802, 9.885], [2.058, 3.404, 5.664], [9.74, 7.282, 9.253], [9.842, 6.099, 10.337], [7.179, 9.106, 10.252], [4.563, 2.6, 8.552], [4.653, 7.26, 11.861], [1.672, 6.762, 11.81], [7.452, 5.176, 10.771], [5.439, 8.671, 8.047], [2.65, 0.325, 13.517], [3.94, 5.146, 5.525], [1.858, 6.798, 5.934], [2.032, 6.892, 10.207], [4.308, 0.776, 6.223], [6.59, 4.903, 12.113], [6.356, 1.72, 14.458], [6.03, 9.64, 9.197], [7.02, 7.79, 6.14], [6.35, 0.416, 12.083], [3.65, 0.512, 12.267], [7.302, 1.797, 8.609], [9.669, 8.644, 10.094], [4.41, 7.724, 5.779], [0.564, 7.515, 6.611], [8.566, 9.342, 11.075], [9.622, 7.086, 5.983], [4.414, 2.258, 5.475], [3.928, 3.653, 11.171], [3.249, 0.958, 14.874], [1.221, 1.483, 9.096], [6.127, 2.892, 8.65], [3.434, 6.524, 6.261], [3.835, 2.445, 10.011], [3.928, 3.719, 7.597], [5.436, 10.142, 5.866], [4.317, 1.161, 7.815], [8.194, 6.815, 6.734], [3.628, 3.622, 6.008], [8.135, 2.38, 7.325], [3.201, 6.883, 12.467], [0.884, 2.815, 6.593], [3.536, 6.479, 7.871], [0.463, 1.653, 10.405], [1.424, 10.497, 6.672], [8.848, 4.271, 8.838], [2.868, 0.084, 5.935], [5.616, 8.594, 6.43], [9.673, 3.568, 11.169], [0.703, 9.109, 6.353], [5.762, 6.281, 12.526], [3.612, 4.884, 10.135], [4.798, 10.128, 10.112], [10.112, 3.799, 6.504], [2.979, 3.441, 12.434], [3.415, 6.362, 9.508], [1.507, 2.741, 8.109], [5.451, 3.8, 11.72], [8.485, 8.967, 12.702], [4.964, 10.24, 11.73], [4.618, 7.219, 10.235], [1.507, 7.949, 17.21], [3.445, 7.931, 18.985], [10.554, -0.055, 21.516], [8.807, 9.329, 21.229], [5.151, 0.407, 17.151], [7.055, 9.007, 23.041], [8.805, 6.605, 21.037], [8.802, 1.355, 21.03], [10.573, 4.033, 17.764], [9.103, 1.014, 14.643], [6.96, 9.472, 15.283], [5.303, 7.859, 22.618], [10.556, 5.402, 19.39], [1.842, -0.014, 17.462], [1.803, 7.861, 22.622], [1.803, 4.082, 21.232], [3.522, 3.71, 15.465], [5.303, 9.33, 21.227], [8.803, 2.606, 22.616], [7.068, 2.787, 19.068], [8.804, 4.08, 21.23], [3.52, 2.715, 19.015], [8.921, 6.697, 18.921], [3.555, 1.314, 22.985], [3.558, 6.565, 22.994], [7.221, 3.853, 15.664], [7.054, 5.194, 21.521], [3.643, 0.21, 19.374], [10.485, 9.331, 17.696], [1.126, 0.834, 13.258], [5.301, 4.082, 21.23], [7.05, 6.566, 22.989], [7.053, 1.314, 22.984], [3.514, 5.431, 19.366], [8.372, 2.081, 12.547], [5.3, 6.606, 21.034], [1.762, 5.305, 17.479], [5.301, 1.356, 21.03], [10.55, 1.313, 22.988], [1.803, 9.331, 21.229], [3.553, -0.055, 21.515], [1.8, 6.608, 21.039], [0.053, 3.643, 14.693], [8.811, 1.565, 18.887], [8.805, 7.858, 22.62], [3.462, 4.147, 17.514], [3.552, 9.007, 23.042], [1.8, 1.358, 21.032], [5.302, 2.606, 22.616], [10.555, 9.005, 23.045], [10.551, 6.563, 22.998], [1.769, 6.749, 18.898], [10.553, 5.196, 21.524], [1.818, 1.494, 18.888], [1.802, 2.608, 22.618], [7.055, -0.057, 21.514], [3.552, 5.196, 21.522], [2.024, 7.925, 15.255], [8.571, 8.226, 17.67], [5.295, 2.92, 17.299], [7.02, 0.225, 19.239], [7.118, 4.201, 17.524], [5.161, 6.692, 18.919], [5.317, 1.601, 18.915], [7.053, 3.754, 23.043], [7.054, 5.771, 19.301], [10.583, 2.686, 19.267], [10.549, 0.145, 19.341], [8.934, 0.217, 17.355], [10.553, 3.754, 23.046], [3.698, 9.416, 17.64], [3.551, 3.754, 23.045], [5.228, 5.424, 17.394], [7.627, 4.561, 13.263], [2.343, 9.253, 13.745], [0.739, 1.436, 15.566], [8.916, 5.391, 17.436], [4.793, 2.08, 15.488], [5.724, 8.389, 18.002], [9.4, 0.223, 11.423], [1.66, 2.772, 17.283], [1.818, 4.345, 13.91], [7.519, 0.226, 13.736], [10.575, 7.948, 19.204], [8.943, 2.882, 17.333], [10.683, 9.055, 15.256], [2.044, 6.052, 14.842], [3.812, 8.427, 15.931], [10.564, 9.567, 13.312], [0.678, 7.949, 12.324], [5.704, 7.662, 14.665], [8.572, 3.13, 14.36], [7.134, 9.648, 17.234]]}, "run_times": ["melt and quench of 2 cells with the learned potential PET-MAD, 64 runs (165 atoms): 2,110 to 6,546 s each on 4 vCPUs (AMD EPYC, Intel Xeon).", "r²SCAN relaxation, 128 runs (165 atoms): 109 to 1,124 s each on 16 vCPUs (AMD EPYC, Intel Xeon).", "HSE06 single point, 4 runs (165 atoms): 453 to 757 s each on 16 vCPUs (AMD EPYC)."]}